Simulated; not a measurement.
{"step": "Sc(Me-amd)2* → Sc(Me-amd)* + Me-amd*", "abbreviations": {"Me-amd": "N,N'-dimethylacetamidinate, C4H9N2"}, "face": "Al₃Sc(111)", "about": "Part of a network of reactions for the thermal atomic layer deposition of Al3Sc on itself. The slab was cut from the crystal at rev-vdW-DF2's lattice (a = 4.094 Å), and is 7.3 Å thick, with its lowest 50% of atoms held and Al and Sc outermost. In rev-vdW-DF2 it had the lowest surface energy of 9 endings of 5 low-index faces that aren't polar, each in its smallest cell, at chemical potentials midway between those of the film's equilibria with its two neighbouring solids. In rev-vdW-DF2's tests of this slab with Cl, CO and an adatom, a finer k-mesh than the energies' moved an energy of adsorption by up to 0.03 eV (2.3%), a wider cell (where the site was the same) by 0.04 eV (2.8%), and more held layers by 0.11 eV (7.6%), where the percentages are of those energies' mean size.", "method": "Plane-wave PAW DFT in our DFT code. rev-vdW-DF2 made the structures and vibrations, from starts that learned potentials proposed, and r²SCAN+rVV10, optB88-vdW and RPBE are single points on those structures. optB88-vdW is close kin to rev-vdW-DF2, so their agreement shows little, and RPBE has no dispersion, so it binds large fragments too weakly. A star marks what is adsorbed. Each fragment is alone in its cell on a clean face, where a film that grows is crowded and rough. Energies are electronic, with no zero-point energy unless they say so. The slab is Al84Sc28, with its lowest 56 atoms held, in a cell of 2.03 nm² by 25 Å, with a dipole correction. Its k-mesh is 2×2 shifted for structures and 2×2 shifted for energies, which are extrapolated from a Gaussian smearing of 0.2 eV. Each energy had a search for lower electronic states. rev-vdW-DF2's also tested for a magnet, and the other methods have spin only where it found one. Wavenumbers are with the slab held still, so by the reduced mass the stretch of a bond to one of its atoms is too low, by up to about half where that atom is much the lighter. Reactants and products are each at their lowest found, and apart, from runs that aren't among those timed here. Atoms count as bonded within 1.22 times the sum of their covalent radii plus 0.1 Å, and hollows of different stacking aren't told apart.", "search": "The learned potential PET-MAD began 32 scans, and refined the lowest, which it also tried at 24 other places. Another learned potential climbed from 32 copies of the lowest tops. DFT tried 4 of the lowest paths, and a lower one may exist. Moves between sites and conformers are taken to be faster than the step. One calculator jumped between all these structures, which is the likely cause of any warning on its trajectory's energy.", "known_errors": ["Against 15 barriers of small molecules on Ru, Rh, Ir and NiAl, derived from measurements (three are those of functionals that match molecular beams, one of them RPBE), the mean absolute error was 0.41 eV (46% of the mean size) in rev-vdW-DF2, 0.50 (55%) in r²SCAN+rVV10, 0.35 (39%) in optB88-vdW and 0.16 (18%) in RPBE. On average rev-vdW-DF2 put the 7 from the gas 0.56 eV (77%) too low, the 5 splittings on the surface 0.29 eV (31%) too low and the 3 recombinations 0.28 eV (22%) too high. In rev-vdW-DF2, 29 differences between them of over 0.2 eV (0.87 on average) were 58% off, and 86% had the right sign. So rev-vdW-DF2 missed our pass mark (0.2 eV and 25%, with differences under 50% off and 85% right in sign). RPBE met it. Trends between faces are barely tested. No measured case had a halogen, a precursor or a large ligand, or was on Mo or a silicide.", "In all 26 whole reactions that were checked against tabulated enthalpies (of metal halides, carbonyls and RuO₄), all four methods put the way from the gaseous precursor to the film too far uphill, by a mean 1.6 to 1.9 eV a molecule (47% to 57% of the mean size). Their spread doesn't show this error, and how it's shared among the steps is unknown.", "A random 162 steps were searched again on PET-MAD alone, about three times as hard and from another seed. In rev-vdW-DF2 its top was over 0.1 eV lower (about 14% of a typical barrier) in 24, and that much higher in 11. Only 10 of the lower ones were converged saddles that lead to the products, and those were at most 0.5 eV lower.", "As a test of the program alone, VASP made r²SCAN+rVV10 single points on the same structures for 1099 steps of smaller fragments without spin. Its barriers differed from our DFT code's by a mean 0.004 eV (0.6% of their mean size), and by at most 0.03."], "outcome": "The top is a saddle that was converged on DFT's forces, with a negative curvature along its mode. DFT relaxations from its two sides gave the structures before and after it. Those could stop at 0.05 eV/Å, so either may be a shelf and no true minimum.", "top_above_the_reactants_eV": {"rev-vdW-DF2": 1.08, "r²SCAN+rVV10": 1.12, "optB88-vdW": 1.11, "RPBE": 1.19, "range": "0.11 eV, 10% of their mean size (0.04 eV without RPBE)"}, "reaction_energy_eV": {"rev-vdW-DF2": 0.57, "r²SCAN+rVV10": 0.53, "optB88-vdW": 0.62, "RPBE": 0.97, "range": "0.44 eV, 65% of their mean size (0.09 eV without RPBE)", "signs": "agree"}, "rates": {"about": "By transition-state theory, at kT/h over the highest in free energy of the top and the two sides, with no tunnelling, diffusion or count of equivalent paths. Where two fragments meet, a constant is per site, and is to be multiplied by both coverages. The adsorbate's atoms vibrate harmonically on a rigid slab, with imaginary modes and those under 50 cm⁻¹ raised to that, which understates the entropy of what is loosely bound.", "°C": [200, 300, 400], "forward": {"rev-vdW-DF2_zero_point_change_to_the_top_eV": -0.01, "rev-vdW-DF2_prefactor_over_the_top_at_300_°C_per_s": "6.0e+11", "log10_rate_constant_per_s": {"rev-vdW-DF2": [0.4, 2.4, 3.8], "r²SCAN+rVV10": [0.0, 2.1, 3.5], "optB88-vdW": [0.1, 2.1, 3.5], "RPBE": [-0.7, 1.5, 3.0], "range": [1.1, 0.9, 0.8], "range_without_RPBE": [0.4, 0.3, 0.3]}}, "backward": {"rev-vdW-DF2_zero_point_change_to_the_top_eV": 0.03, "rev-vdW-DF2_prefactor_over_the_top_at_300_°C_per_s": "7.7e+12", "log10_rate_constant_per_s": {"rev-vdW-DF2": [7.2, 8.2, 8.9], "r²SCAN+rVV10": [6.4, 7.5, 8.3], "optB88-vdW": [7.4, 8.3, 9.0], "RPBE": [10.3, 10.8, 11.1], "range": [3.9, 3.3, 2.8], "range_without_RPBE": [1.0, 0.8, 0.7]}}}, "in_rev-vdW-DF2": {"apart": {"Sc(Me-amd)2*": "Sc to 3 Al and 1 Sc; N to 1 Sc", "Sc(Me-amd)*": "Sc to 3 Al", "Me-amd*": "N to 1 Al and 1 Sc (×2); C to 1 Al and 1 Sc"}, "along_the_path": {"before": {"eV_against_the_top_on_the_structures_mesh": -1.01, "parting_Sc1–N27_Å": 2.17, "bonded": "Sc to 3 Al and 1 Sc; N to 1 Sc"}, "top": {"eV_against_the_top_on_the_structures_mesh": 0.0, "parting_Sc1–N27_Å": 2.9, "bonded": "Sc to 3 Al; N to 1 Sc; N to 1 Al"}, "after": {"eV_against_the_top_on_the_structures_mesh": -0.27, "parting_Sc1–N27_Å": 4.48, "bonded": "Sc to 3 Al; N to 1 Sc; N to 1 Al"}}, "at_the_top": {"bonds_to_the_slab_Å": {"Sc1–Al(s)": [2.65, 3.23, 3.27], "N21–Sc(s)": [2.25], "N27–Al(s)": [2.01]}, "own_bonds_Å": {"Sc1–N6": 2.12, "C2–N6": 1.45, "Sc1–C7": 2.48, "N6–C7": 1.35, "C7–C8": 1.5, "Sc1–N12": 2.12, "C7–N12": 1.34, "N12–C13": 1.45, "C17–N21": 1.46, "N21–C22": 1.32, "C22–C23": 1.51, "C22–N27": 1.36, "Sc1–C28": 2.66, "N27–C28": 1.46}, "bader_charge_e": -0.0, "bader_charges_e": {"Sc1": 1.57, "C2": 0.34, "N6": -1.21, "C7": 0.93, "C8": 0.0, "N12": -1.21, "C13": 0.34, "C17": 0.3, "N21": -1.21, "C22": 1.01, "C23": 0.01, "N27": -1.34, "C28": 0.26}, "work_function_eV": {"clean": 4.43, "with_it": 3.27}, "d_band_centre_of_the_bonded_atoms_when_clean_eV": 1.96, "largest_move_of_a_slab_atom_Å": 0.41, "wavenumbers_cm-1": "55i 30 35 49 54 55 69 84 94 113 143 146 160 162 162 169 188 196 225 234 243 254 263 282 293 344 349 380 421 517 529 558 561 562 592 786 793 932 941 999 1005 1019 1045 1061 1067 1078 1080 1087 1112 1126 1128 1133 1190 1322 1336 1351 1363 1382 1387 1387 1405 1407 1411 1414 1434 1435 1436 1439 1446 1447 1453 1454 1463 1474 1524 2707 2841 2863 2880 2884 2918 2922 2927 2930 2940 2941 2967 2991 2999 3010 3016 3058 3073", "structure_Å": "Sc1 0.00 0.00 2.19; C2 -3.02 0.45 3.64; H3 -3.74 -0.21 3.12; H4 -3.33 0.53 4.69; H5 -3.10 1.44 3.18; N6 -1.65 -0.02 3.52; C7 -1.30 -1.28 3.86; C8 -2.29 -2.29 4.35; H9 -3.14 -1.82 4.87; H10 -1.82 -3.02 5.02; H11 -2.69 -2.84 3.48; N12 -0.02 -1.57 3.62; C13 0.49 -2.92 3.81; H14 0.49 -3.21 4.87; H15 1.53 -2.96 3.45; H16 -0.08 -3.67 3.23; C17 -2.44 5.34 2.95; H18 -2.92 6.05 2.25; H19 -3.26 4.75 3.40; H20 -1.95 5.95 3.72; N21 -1.49 4.51 2.20; C22 -0.73 3.67 2.87; C23 -0.80 3.51 4.37; H24 -0.89 2.45 4.64; H25 -1.64 4.05 4.80; H26 0.12 3.89 4.84; N27 0.16 2.90 2.17; C28 1.23 2.25 2.92; H29 2.01 2.94 3.28; H30 0.87 1.69 3.81; H31 1.78 1.55 2.24; Al(s) 2.05 -1.40 0.07; Al(s) -0.68 -2.32 0.05; Al(s) -0.12 0.48 -0.41; Sc(s) -1.79 5.18 0.08; Al(s) 0.44 3.24 0.21"}}, "notes": ["Whatever has over nine atoms other than H is in a wider cell than the rest. Each energy is taken against its own cell's clean slab."], "run_times": ["a search for a fragment's poses with the learned potential PET-MAD (143 atoms): 1,782 s on 16 vCPUs (AMD EPYC).", "a search for a step's saddles with the learned potential PET-MAD (143 atoms): 3,599 s on 16 vCPUs (AMD EPYC).", "rev-vdW-DF2 search for a saddle and its ends in our DFT code, with the learned potential PET-MAD choosing the steps, 2 runs (143 atoms): 1,134 to 3,231 s each on 16 vCPUs (AMD EPYC).", "rev-vdW-DF2 relaxation of a slab in our DFT code (112 atoms): 53 s on 16 vCPUs (AMD EPYC).", "rev-vdW-DF2 single point on a slab in our DFT code, with a search for lower electronic states, 3 runs (112 to 143 atoms): 30 to 324 s each on 16 vCPUs (AMD EPYC).", "r²SCAN+rVV10 single point on a slab in our DFT code, with a search for lower electronic states, 2 runs (112 to 143 atoms): 126 to 141 s each on 16 vCPUs (AMD EPYC).", "optB88-vdW single point on a slab in our DFT code, with a search for lower electronic states, 2 runs (112 to 143 atoms): 43 to 52 s each on 16 vCPUs (AMD EPYC).", "RPBE single point on a slab in our DFT code, with a search for lower electronic states, 2 runs (112 to 143 atoms): 31 to 38 s each on 16 vCPUs (AMD EPYC).", "searches for saddles and their ends with a learned potential, and not DFT (143 atoms): 41 s on one shared H100.", "rev-vdW-DF2 force constants of an adsorbate by finite differences in our DFT code, 6 runs (143 atoms): 739 to 1,459 s each on 16 vCPUs (AMD EPYC, Intel Xeon)."]}